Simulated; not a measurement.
{"formula": "Sc3Ni2RuGa3", "space_group": "P-62m", "property": "optical response and colour of a metal", "method": {"name": "r²SCAN", "program": "dft", "known_error": "In our tests on 21 metals, its reflectance near 633 nm missed the measured one by 4 percentage points in the median, but by 19 to 28 in copper, TiN and AuAl₂, and in an earlier test by 38 in VN."}, "notes": ["The spectrum is that of independent particles, without local fields or spin–orbit coupling. The free electrons' damping isn't calculated, but taken as 0.1 eV. The transitions between bands are smeared by 0.1 eV, and their lifetimes, which would smooth peaks and dips, are left out.", "A reflectance is a flat surface's at normal incidence, and the colour is that of its mirror reflection in daylight. They and ε are means over polarisations. The film is free-standing and has that mean ε, and the sunlight is AM1.5G. The sphere is far smaller than the wavelength, and a value for a range is a mean over photon energy. The dip is the lowest clear local minimum from 390 to 750 nm, and its place is only rough.", "The lowest plasmon is taken as the first energy at which ε₁ rises through zero with an ε₂ under 2, or under 5 if that zero is sharp. The strongest peak of energy loss can lie far higher. Over 8 eV ε₁ often grazes zero, so the plasmon can be many eV wide, and another zero could have counted. Its energy hasn't been tested against measurement."], "values": {"unscreened_plasma_energy_of_free_electrons_eV": 3.38, "least_unscreened_plasma_energy_over_polarisations_eV": 2.59, "polarisation_of_plasmon_and_onset": "across c", "lowest_plasmon_eV": 14.63, "interband_onset_eV": null, "reflectance_percent": {"450 nm": 50, "550 nm": 45, "633 nm": 45, "650 nm": 45}, "permittivity_at_633_nm": {"ε1": 5.1, "ε2": 15}, "dip_in_reflectance": {"wavelength_nm": 580, "reflectance_percent": 43}, "interband_ε2": {"0.5 eV": 64, "0.75 eV": 47, "1 eV": 33, "1.25 eV": 19, "1.5 eV": 18, "2 eV": 15, "3 eV": 16, "5 eV": 7.8}, "colour_CIELAB": {"L*": 74, "a*": -2, "b*": -5, "C*": 5}, "sunlight_absorbed_by_an_opaque_piece_percent": 46, "daylight_through_a_10_nm_film_percent": 26, "width_of_hyperbolic_range_eV": 0.0, "absorption_of_a_small_sphere_in_water_um2_per_um3": {"400 to 700 nm": 13, "700 to 1350 nm": 7.0}, "mean_interband_ε2_from_800_to_2500_nm": 34}, "structure": {"cell": {"a": 7.108, "c": 3.236}, "sites": [["Sc", "3f", 0.3903, 0, 0], ["Ni", "2d", "1/3", "2/3", 0.5], ["Ru", "1a", 0, 0, 0], ["Ga", "3g", 0.715, 0, 0.5]], "relaxed_in": "r²SCAN", "starting_structure": "a calculated one from the Open Quantum Materials Database"}, "ground_state": {"method": "r²SCAN", "program": "dft", "energy_above_hull_meV_per_atom": 27, "magnetic_order": "none"}, "notes_on_the_results": {"notes": ["The free electrons' plasma energy is 3.38 eV (3.7 across c and 2.6 along c). The plasmon is given for light polarised across c, where the crystal conducts best. That polarisation's ε₁ first rises through zero at 1.42 eV, but with an ε₂ of 15 that is too damped to count as a plasmon. The lowest zero that is sharp, or has little loss, is the plasmon at 14.63 eV.", "Up to 8 eV, the mean ε₂ of the transitions between bands has a local peak of 20 at 2.5 eV. For light polarised across c, the ε₂ of the transitions between bands is already over 1 at 0.3 eV, the lowest energy that is looked at, so no onset is given. A clear window, in which it stays under 1 just above the plasmon, is looked for only where the plasmon lies under 5 eV.", "At 633 nm, depending on the polarisation, it reflects 46% across c and 43% along c, a contrast of 2 points by the unrounded values.", "Between 0.5 and 5 eV, a small sphere of it in water absorbs with its most prominent peak at 2.04 eV, where its cross-section for each volume is 11 μm² per μm³ and ε is 3.5 + 11i for the polarisation that absorbs most. By 5 eV that cross-section has risen further, to 63. The sphere's plasmon needs ε₁ near −3.5 and a small ε₂.", "From 0.36 eV to 0.88 eV, ε₁ is negative for one polarisation and positive for another, and that is the widest of several such stretches. But to count as hyperbolic it has to be larger in size than ε₂ in both, and no such range is 0.05 eV wide. Within that stretch it comes nearest at 0.50 eV, where ε is −37 + 78i across c and 21 + 61i along c."]}, "run_times": {"this_property": ["r²SCAN single point with independent-particle optics (9 atoms, 468 k-points, 138 bands, k·p interpolation between the k-points): 1.8 min on 4 vCPUs (AMD EPYC)."]}}